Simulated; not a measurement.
{"material": "amorphous Hf₀.₈Ca₀.₂O₁.₈ on 4H-SiC", "family": "amorphous insulators on GaN and silicon carbide", "design": {"channel": "4H-SiC", "host": "Hf", "guest": "Ca", "share": 0.2, "nitrogen": 0}, "what": "one periodic stack of amorphous Hf₀.₈Ca₀.₂O₁.₈ and 4H-SiC(0001), with two interfaces", "formula": "Ca7Hf28C120H24O75Si120", "method": "Quenched from the melt with the learned potential PET-MAD, and partly relaxed in r²SCAN with the channel's inner planes held. The barriers use this stack's line-up, HSE06 edges for the channel, and dielectric-dependent PBE0 edges for the vibrating glass. The channel is two mirrored halves, whose backs are capped with hydrogen and face each other across a gap.", "check_against_measurements": {"summary": "Barriers for holes were compared with 18 photoemission values from three groups, mostly of simple oxides on GaN. A change of insulator within one group's values was 0.63 eV off, against 1.03 eV for predicting no change, but among the metal oxides alone it was hardly better than predicting no change. Barriers for electrons failed the same check (1.6 eV off, no better than no change), and oxynitrides, the interface's own dipole and the other properties are unchecked.", "properties": {"barrier for holes": {"bar": "missed, with an error in a change of 0.63 eV, where 0.5 was allowed and predicting no change gives 1.03", "least_change_taken_as_resolved": "0.65 eV"}}, "failed": {"barrier for electrons": "an error in a change of 1.63 eV, against a bar of 0.50 and 1.60 for predicting no change"}}, "known_limit": "Against 12 measured cases on GaN and SiC, ten of this method's conduction edges were within about 0.8 eV, as often high as low. MgO's was about 3 eV too low, and that of an oxide of Al and Ti 1.5 eV too high. So a change in the barrier for electrons between insulators was no better than predicting none.", "caveats": ["By our own rule, a cell is partly crystallised if its cations' strongest Bragg peak is over half a perfect crystal's. Glassy ones have 0.15 to 0.4 of it, and some lie between.", "The hybrid's gaps of these glasses can miss those of real films by about 2 eV either way. Silica's is 9.9 eV against a measured 8.9 (Afanas'ev and Stesmans, 2000), and MgO's barriers on GaN are 2.3 eV for holes and 0.1 for electrons, against a measured 1.2 and 2.8 (Supardan and colleagues, 2019)."], "against_photoemission": "This very pair wasn't compared. In the check's HfO₂ on 4H-SiC, the insulator's conduction edge over the channel's valence edge is 0.23 eV above one group's measured value, and the barrier for holes is 0.57 eV above one group's measured value. This design may miss by another amount.", "quench_ps": 13.8, "partly_crystallised": false, "strongest_bragg_peak_of_the_cations": 0.342, "barriers_ev": {"electrons": 0.554, "holes": 2.543}, "r2scan_gap_at_one_k_point_ev": 2.939, "largest_force_left_ev_angstrom": 0.072, "structure_from_learned_potential": {"lattice_angstrom": [[9.228, 5.328, 0.0], [-9.228, 5.328, 0.0], [0.0, 0.0, 44.146]], "sites_fractional": [["Si", 0.9957, 0.4989, 0.62], ["Si", 0.1671, 0.8361, 0.6221], ["Si", 0.9988, 0.0037, 0.6204], ["Si", 0.1666, 0.3387, 0.6208], ["Si", 0.3296, 0.6674, 0.6214], ["Si", 0.3342, 0.1662, 0.6227], ["Si", 0.4987, 0.4997, 0.6228], ["Si", 0.6671, 0.8422, 0.622], ["Si", 0.5003, 0.0036, 0.6189], ["Si", 0.6644, 0.3329, 0.619], ["Si", 0.8316, 0.6649, 0.6228], ["Si", 0.8356, 0.1705, 0.6191], ["C", 0.1639, 0.6683, 0.6072], ["C", 0.3318, 0.0009, 0.6065], ["C", 0.1687, 0.1704, 0.6078], ["C", 0.3336, 0.5029, 0.6071], ["C", 0.4975, 0.8341, 0.6069], ["C", 0.497, 0.3329, 0.6069], ["C", 0.6668, 0.6708, 0.6089], ["C", 0.8331, 0.0025, 0.6058], ["C", 0.6676, 0.1678, 0.6054], ["C", 0.8315, 0.5014, 0.6061], ["C", 0.9988, 0.834, 0.6082], ["C", 0.0007, 0.336, 0.6056], ["Si", 0.1663, 0.6672, 0.5641], ["Si", 0.3327, 0.0002, 0.5638], ["Si", 0.1676, 0.1677, 0.5643], ["Si", 0.3335, 0.5005, 0.5642], ["Si", 0.4994, 0.8329, 0.5639], ["Si", 0.4988, 0.3331, 0.5641], ["Si", 0.6668, 0.6675, 0.5649], ["Si", 0.8331, 1.0, 0.5635], ["Si", 0.6669, 0.1668, 0.5631], ["Si", 0.833, 0.5007, 0.5636], ["Si", 0.9995, 0.833, 0.5645], ["Si", 0.0003, 0.3338, 0.5633], ["C", 0.1667, 0.5, 0.5496], ["C", 0.3333, 0.8333, 0.5496], ["C", 0.1667, 1.0, 0.5496], ["C", 0.3333, 0.3333, 0.5496], ["C", 0.5, 0.6667, 0.5496], ["C", 0.5, 0.1667, 0.5496], ["C", 0.6667, 0.5, 0.5496], ["C", 0.8333, 0.8333, 0.5496], ["C", 0.6667, 1.0, 0.5496], ["C", 0.8333, 0.3333, 0.5496], ["C", 0.0, 0.6667, 0.5496], ["C", 0.0, 0.1667, 0.5496], ["Si", 0.1667, 0.5, 0.5067], ["Si", 0.3333, 0.8333, 0.5067], ["Si", 0.1667, 1.0, 0.5067], ["Si", 0.3333, 0.3333, 0.5067], ["Si", 0.5, 0.6667, 0.5067], ["Si", 0.5, 0.1667, 0.5067], ["Si", 0.6667, 0.5, 0.5067], ["Si", 0.8333, 0.8333, 0.5067], ["Si", 0.6667, 1.0, 0.5067], ["Si", 0.8333, 0.3333, 0.5067], ["Si", 0.0, 0.6667, 0.5067], ["Si", 0.0, 0.1667, 0.5067], ["C", 0.1667, 0.6667, 0.4924], ["C", 0.3333, 0.0, 0.4924], ["C", 0.1667, 0.1667, 0.4924], ["C", 0.3333, 0.5, 0.4924], ["C", 0.5, 0.8333, 0.4924], ["C", 0.5, 0.3333, 0.4924], ["C", 0.6667, 0.6667, 0.4924], ["C", 0.8333, 0.0, 0.4924], ["C", 0.6667, 0.1667, 0.4924], ["C", 0.8333, 0.5, 0.4924], ["C", 0.0, 0.8333, 0.4924], ["C", 0.0, 0.3333, 0.4924], ["Si", 0.1667, 0.6667, 0.4496], ["Si", 0.3333, 0.0, 0.4496], ["Si", 0.1667, 0.1667, 0.4496], ["Si", 0.3333, 0.5, 0.4496], ["Si", 0.5, 0.8333, 0.4496], ["Si", 0.5, 0.3333, 0.4496], ["Si", 0.6667, 0.6667, 0.4496], ["Si", 0.8333, 0.0, 0.4496], ["Si", 0.6667, 0.1667, 0.4496], ["Si", 0.8333, 0.5, 0.4496], ["Si", 0.0, 0.8333, 0.4496], ["Si", 0.0, 0.3333, 0.4496], ["C", 1.0, 0.5, 0.4355], ["C", 0.1667, 0.8333, 0.4355], ["C", 0.0, 0.0, 0.4355], ["C", 0.1667, 0.3333, 0.4355], ["C", 0.3333, 0.6667, 0.4355], ["C", 0.3333, 0.1667, 0.4355], ["C", 0.5, 0.5, 0.4355], ["C", 0.6667, 0.8333, 0.4355], ["C", 0.5, 1.0, 0.4355], ["C", 0.6667, 0.3333, 0.4355], ["C", 0.8333, 0.6667, 0.4355], ["C", 0.8333, 0.1667, 0.4355], ["Si", 1.0, 0.5, 0.3926], ["Si", 0.1667, 0.8333, 0.3926], ["Si", 0.0, 0.0, 0.3926], ["Si", 0.1667, 0.3333, 0.3926], ["Si", 0.3333, 0.6667, 0.3926], ["Si", 0.3333, 0.1667, 0.3926], ["Si", 0.5, 0.5, 0.3926], ["Si", 0.6667, 0.8333, 0.3926], ["Si", 0.5, 1.0, 0.3926], ["Si", 0.6667, 0.3333, 0.3926], ["Si", 0.8333, 0.6667, 0.3926], ["Si", 0.8333, 0.1667, 0.3926], ["C", 0.1667, 0.6667, 0.3783], ["C", 0.3333, 0.0, 0.3783], ["C", 0.1667, 0.1667, 0.3783], ["C", 0.3333, 0.5, 0.3783], ["C", 0.5, 0.8333, 0.3783], ["C", 0.5, 0.3333, 0.3783], ["C", 0.6667, 0.6667, 0.3783], ["C", 0.8333, 0.0, 0.3783], ["C", 0.6667, 0.1667, 0.3783], ["C", 0.8333, 0.5, 0.3783], ["C", 0.0, 0.8333, 0.3783], ["C", 0.0, 0.3333, 0.3783], ["H", 0.1667, 0.6667, 0.3541], ["H", 0.3333, 0.0, 0.3541], ["H", 0.1667, 0.1667, 0.3541], ["H", 0.3333, 0.5, 0.3541], ["H", 0.5, 0.8333, 0.3541], ["H", 0.5, 0.3333, 0.3541], ["H", 0.6667, 0.6667, 0.3541], ["H", 0.8333, 0.0, 0.3541], ["H", 0.6667, 0.1667, 0.3541], ["H", 0.8333, 0.5, 0.3541], ["H", 0.0, 0.8333, 0.3541], ["H", 0.0, 0.3333, 0.3541], ["Si", 0.0006, 0.499, 0.9987], ["Si", 0.1625, 0.8343, 0.9983], ["Si", 0.006, 0.007, 0.0009], ["Si", 0.1727, 0.3381, 0.0013], ["Si", 0.3346, 0.6723, 0.9982], ["Si", 0.3418, 0.1717, 0.9996], ["Si", 0.5015, 0.502, 0.0003], ["Si", 0.6699, 0.8326, 0.0017], ["Si", 0.5113, 0.0025, 0.9982], ["Si", 0.671, 0.3387, 0.0], ["Si", 0.8346, 0.6699, 0.9997], ["Si", 0.8375, 0.1695, 0.9995], ["C", 0.1652, 0.6686, 0.0129], ["C", 0.3376, 0.9998, 0.0116], ["C", 0.1734, 0.1703, 0.0145], ["C", 0.3367, 0.5062, 0.0141], ["C", 0.5028, 0.8352, 0.0142], ["C", 0.5045, 0.3361, 0.0146], ["C", 0.6686, 0.6663, 0.0148], ["C", 0.8376, 0.0041, 0.0143], ["C", 0.6715, 0.1711, 0.0135], ["C", 0.8368, 0.5037, 0.0136], ["C", 0.0009, 0.8374, 0.0142], ["C", 0.0026, 0.3346, 0.0141], ["Si", 0.1662, 0.667, 0.0562], ["Si", 0.3342, 0.9995, 0.0559], ["Si", 0.168, 0.1672, 0.0572], ["Si", 0.3341, 0.5016, 0.0568], ["Si", 0.4998, 0.8334, 0.0568], ["Si", 0.5008, 0.3336, 0.0571], ["Si", 0.6668, 0.6662, 0.0572], ["Si", 0.8343, 0.0011, 0.0571], ["Si", 0.6673, 0.1672, 0.0567], ["Si", 0.834, 0.5008, 0.0567], ["Si", 0.0002, 0.8339, 0.057], ["Si", 0.0001, 0.3336, 0.0569], ["C", 0.1667, 0.5, 0.0712], ["C", 0.3333, 0.8333, 0.0712], ["C", 0.1667, 1.0, 0.0712], ["C", 0.3333, 0.3333, 0.0712], ["C", 0.5, 0.6667, 0.0712], ["C", 0.5, 0.1667, 0.0712], ["C", 0.6667, 0.5, 0.0712], ["C", 0.8333, 0.8333, 0.0712], ["C", 0.6667, 1.0, 0.0712], ["C", 0.8333, 0.3333, 0.0712], ["C", 0.0, 0.6667, 0.0712], ["C", 0.0, 0.1667, 0.0712], ["Si", 0.1667, 0.5, 0.1141], ["Si", 0.3333, 0.8333, 0.1141], ["Si", 0.1667, 1.0, 0.1141], ["Si", 0.3333, 0.3333, 0.1141], ["Si", 0.5, 0.6667, 0.1141], ["Si", 0.5, 0.1667, 0.1141], ["Si", 0.6667, 0.5, 0.1141], ["Si", 0.8333, 0.8333, 0.1141], ["Si", 0.6667, 1.0, 0.1141], ["Si", 0.8333, 0.3333, 0.1141], ["Si", 0.0, 0.6667, 0.1141], ["Si", 0.0, 0.1667, 0.1141], ["C", 0.1667, 0.6667, 0.1284], ["C", 0.3333, 0.0, 0.1284], ["C", 0.1667, 0.1667, 0.1284], ["C", 0.3333, 0.5, 0.1284], ["C", 0.5, 0.8333, 0.1284], ["C", 0.5, 0.3333, 0.1284], ["C", 0.6667, 0.6667, 0.1284], ["C", 0.8333, 0.0, 0.1284], ["C", 0.6667, 0.1667, 0.1284], ["C", 0.8333, 0.5, 0.1284], ["C", 0.0, 0.8333, 0.1284], ["C", 0.0, 0.3333, 0.1284], ["Si", 0.1667, 0.6667, 0.1711], ["Si", 0.3333, 0.0, 0.1711], ["Si", 0.1667, 0.1667, 0.1711], ["Si", 0.3333, 0.5, 0.1711], ["Si", 0.5, 0.8333, 0.1711], ["Si", 0.5, 0.3333, 0.1711], ["Si", 0.6667, 0.6667, 0.1711], ["Si", 0.8333, 0.0, 0.1711], ["Si", 0.6667, 0.1667, 0.1711], ["Si", 0.8333, 0.5, 0.1711], ["Si", 0.0, 0.8333, 0.1711], ["Si", 0.0, 0.3333, 0.1711], ["C", 1.0, 0.5, 0.1852], ["C", 0.1667, 0.8333, 0.1852], ["C", 0.0, 0.0, 0.1852], ["C", 0.1667, 0.3333, 0.1852], ["C", 0.3333, 0.6667, 0.1852], ["C", 0.3333, 0.1667, 0.1852], ["C", 0.5, 0.5, 0.1852], ["C", 0.6667, 0.8333, 0.1852], ["C", 0.5, 1.0, 0.1852], ["C", 0.6667, 0.3333, 0.1852], ["C", 0.8333, 0.6667, 0.1852], ["C", 0.8333, 0.1667, 0.1852], ["Si", 1.0, 0.5, 0.2281], ["Si", 0.1667, 0.8333, 0.2281], ["Si", 0.0, 0.0, 0.2281], ["Si", 0.1667, 0.3333, 0.2281], ["Si", 0.3333, 0.6667, 0.2281], ["Si", 0.3333, 0.1667, 0.2281], ["Si", 0.5, 0.5, 0.2281], ["Si", 0.6667, 0.8333, 0.2281], ["Si", 0.5, 1.0, 0.2281], ["Si", 0.6667, 0.3333, 0.2281], ["Si", 0.8333, 0.6667, 0.2281], ["Si", 0.8333, 0.1667, 0.2281], ["C", 0.1667, 0.6667, 0.2424], ["C", 0.3333, 0.0, 0.2424], ["C", 0.1667, 0.1667, 0.2424], ["C", 0.3333, 0.5, 0.2424], ["C", 0.5, 0.8333, 0.2424], ["C", 0.5, 0.3333, 0.2424], ["C", 0.6667, 0.6667, 0.2424], ["C", 0.8333, 0.0, 0.2424], ["C", 0.6667, 0.1667, 0.2424], ["C", 0.8333, 0.5, 0.2424], ["C", 0.0, 0.8333, 0.2424], ["C", 0.0, 0.3333, 0.2424], ["H", 0.1667, 0.6667, 0.2667], ["H", 0.3333, 0.0, 0.2667], ["H", 0.1667, 0.1667, 0.2667], ["H", 0.3333, 0.5, 0.2667], ["H", 0.5, 0.8333, 0.2667], ["H", 0.5, 0.3333, 0.2667], ["H", 0.6667, 0.6667, 0.2667], ["H", 0.8333, 0.0, 0.2667], ["H", 0.6667, 0.1667, 0.2667], ["H", 0.8333, 0.5, 0.2667], ["H", 0.0, 0.8333, 0.2667], ["H", 0.0, 0.3333, 0.2667], ["O", 0.7499, 0.5743, 0.8468], ["O", 0.187, 0.1095, 0.8385], ["Hf", 0.1714, 0.6899, 0.8095], ["Hf", 0.073, 0.6984, 0.7459], ["O", 0.8303, 0.0382, 0.7107], ["Hf", 0.6633, 0.2506, 0.7512], ["O", 0.1781, 0.3368, 0.9644], ["Hf", 0.6265, 0.4205, 0.8168], ["O", 0.6066, 0.0096, 0.8464], ["O", 0.4226, 0.017, 0.8837], ["O", 0.6491, 0.4712, 0.7158], ["Hf", 0.4698, 0.8193, 0.7532], ["O", 0.7512, 0.3214, 0.8292], ["O", 0.6664, 0.3303, 0.6556], ["O", 0.5896, 0.8479, 0.7928], ["O", 0.831, 0.166, 0.9612], ["O", 0.1542, 0.3452, 0.6584], ["O", 0.5309, 0.0387, 0.7618], ["O", 0.3247, 0.6818, 0.9618], ["Hf", 0.9357, 0.3369, 0.8067], ["O", 0.8917, 0.1653, 0.8334], ["O", 0.9345, 0.7179, 0.8965], ["O", 0.1987, 0.8935, 0.7227], ["O", 0.1074, 0.3021, 0.7881], ["O", 0.238, 0.7136, 0.8929], ["Ca", 0.9942, 0.858, 0.6914], ["O", 0.7694, 0.1477, 0.9021], ["Hf", 0.7513, 0.9532, 0.8233], ["Hf", 0.6513, 0.2, 0.8666], ["Hf", 0.4437, 0.8398, 0.8692], ["O", 0.0207, 0.0206, 0.9626], ["O", 0.6036, 0.7617, 0.8508], ["O", 0.836, 0.6499, 0.6605], ["Ca", 0.9624, 0.0961, 0.7546], ["O", 0.167, 0.0488, 0.7804], ["O", 0.5913, 0.7235, 0.7373], ["O", 0.8314, 0.9011, 0.9114], ["Hf", 0.6806, 0.0484, 0.687], ["Hf", 0.0422, 0.6297, 0.8754], ["O", 0.3763, 0.2755, 0.9064], ["O", 0.3139, 0.4911, 0.7082], ["O", 0.0645, 0.5285, 0.776], ["Hf", 0.8272, 0.3263, 0.9322], ["O", 0.9853, 0.5651, 0.71], ["Hf", 0.1924, 0.1929, 0.9361], ["Ca", 0.3383, 0.8744, 0.9343], ["O", 0.6647, 0.8705, 0.6588], ["O", 0.0238, 0.7471, 0.7898], ["Hf", 0.1537, 0.5284, 0.6891], ["O", 0.5068, 0.0171, 0.6564], ["Hf", 0.2803, 0.2617, 0.7969], ["Hf", 0.9711, 0.8405, 0.9346], ["Hf", 0.7495, 0.7138, 0.8763], ["O", 0.4882, 0.9104, 0.7089], ["Hf", 0.6979, 0.6164, 0.7501], ["Hf", 0.3503, 0.9935, 0.6871], ["Hf", 0.481, 0.6385, 0.8133], ["O", 0.8879, 0.9007, 0.8488], ["Hf", 0.0183, 0.1763, 0.6871], ["O", 0.2849, 0.8329, 0.7739], ["Ca", 0.5122, 0.6764, 0.6873], ["O", 0.5388, 0.0032, 0.9611], ["O", 0.6821, 0.836, 0.9654], ["O", 0.1456, 0.0143, 0.9075], ["O", 0.0477, 0.3426, 0.7174], ["O", 0.5274, 0.8408, 0.9084], ["O", 0.4185, 0.4269, 0.824], ["O", 0.6391, 0.6099, 0.7943], ["O", 0.1244, 0.2817, 0.9068], ["O", 0.9875, 0.4748, 0.9617], ["O", 0.2419, 0.6592, 0.7285], ["Ca", 0.3895, 0.3281, 0.6999], ["O", 0.6795, 0.3484, 0.962], ["O", 0.5021, 0.252, 0.851], ["O", 0.6719, 0.3273, 0.9045], ["O", 0.9729, 0.4568, 0.9018], ["O", 0.8412, 0.171, 0.6564], ["O", 0.7277, 0.2495, 0.7085], ["O", 0.1404, 0.8374, 0.9607], ["O", 0.4334, 0.1511, 0.7211], ["O", 0.3385, 0.3654, 0.7575], ["O", 0.8179, 0.2274, 0.7711], ["O", 0.6183, 0.5756, 0.9057], ["O", 0.4542, 0.224, 0.7863], ["Hf", 0.5573, 0.4051, 0.9305], ["Hf", 0.7936, 0.4655, 0.6864], ["O", 0.9871, 0.4888, 0.6572], ["O", 0.996, 0.0141, 0.6572], ["O", 0.122, 0.1174, 0.7133], ["O", 0.8406, 0.6822, 0.9625], ["O", 0.3531, 0.1881, 0.9624], ["Hf", 0.0348, 0.9114, 0.8154], ["Ca", 0.1872, 0.5041, 0.929], ["Ca", 0.9644, 0.1152, 0.8787], ["O", 0.35, 0.6224, 0.7789], ["O", 0.1349, 0.8092, 0.8427], ["O", 0.5031, 0.4936, 0.9637], ["O", 0.3407, 0.7022, 0.8345], ["O", 0.4943, 0.4934, 0.6591], ["Hf", 0.2154, 0.4577, 0.7502], ["O", 0.898, 0.7366, 0.7364], ["O", 0.7224, 0.4411, 0.7736], ["O", 0.3156, 0.6608, 0.6588], ["Hf", 0.6963, 0.9676, 0.9336], ["Hf", 0.3346, 0.0387, 0.759], ["Hf", 0.3131, 0.1217, 0.8742], ["O", 0.8845, 0.9409, 0.7925], ["O", 0.3379, 0.1498, 0.6604], ["O", 0.0375, 0.5182, 0.8366], ["O", 0.1791, 0.8498, 0.6599]]}, "structure_after_r2scan": {"lattice_angstrom": [[9.228, 5.328, 0.0], [-9.228, 5.328, 0.0], [0.0, 0.0, 44.146]], "sites_fractional": [["Si", 0.9946, 0.4961, 0.62], ["Si", 0.1661, 0.8334, 0.6219], ["Si", 0.9973, 0.0005, 0.6204], ["Si", 0.1649, 0.3352, 0.6208], ["Si", 0.3281, 0.6642, 0.6214], ["Si", 0.3333, 0.1633, 0.6225], ["Si", 0.4973, 0.4966, 0.6226], ["Si", 0.6655, 0.8386, 0.6219], ["Si", 0.4993, 0.001, 0.6189], ["Si", 0.6634, 0.3307, 0.619], ["Si", 0.8304, 0.6622, 0.6227], ["Si", 0.834, 0.1674, 0.6191], ["C", 0.1629, 0.6657, 0.6073], ["C", 0.3312, 0.9986, 0.6065], ["C", 0.1675, 0.1675, 0.6079], ["C", 0.3323, 0.5, 0.6072], ["C", 0.4963, 0.8315, 0.607], ["C", 0.4962, 0.3307, 0.6068], ["C", 0.6656, 0.668, 0.6089], ["C", 0.8319, 0.9999, 0.6059], ["C", 0.6666, 0.1656, 0.6055], ["C", 0.8307, 0.4991, 0.6061], ["C", 0.9978, 0.8316, 0.6082], ["C", 0.9993, 0.3332, 0.6057], ["Si", 0.166, 0.6667, 0.5641], ["Si", 0.3326, 0.9997, 0.5638], ["Si", 0.1675, 0.1673, 0.5643], ["Si", 0.3332, 0.4999, 0.5642], ["Si", 0.4991, 0.8324, 0.5639], ["Si", 0.4986, 0.3326, 0.5641], ["Si", 0.6666, 0.667, 0.5649], ["Si", 0.8328, 0.9995, 0.5635], ["Si", 0.6668, 0.1664, 0.5632], ["Si", 0.8329, 0.5003, 0.5636], ["Si", 0.9993, 0.8325, 0.5644], ["Si", 0.0, 0.3333, 0.5633], ["C", 0.1667, 0.5, 0.5496], ["C", 0.3333, 0.8333, 0.5496], ["C", 0.1667, 1.0, 0.5496], ["C", 0.3333, 0.3333, 0.5496], ["C", 0.5, 0.6667, 0.5496], ["C", 0.5, 0.1667, 0.5496], ["C", 0.6667, 0.5, 0.5496], ["C", 0.8333, 0.8333, 0.5496], ["C", 0.6667, 1.0, 0.5496], ["C", 0.8333, 0.3333, 0.5496], ["C", 0.0, 0.6667, 0.5496], ["C", 0.0, 0.1667, 0.5496], ["Si", 0.1667, 0.5, 0.5067], ["Si", 0.3333, 0.8333, 0.5067], ["Si", 0.1667, 1.0, 0.5067], ["Si", 0.3333, 0.3333, 0.5067], ["Si", 0.5, 0.6667, 0.5067], ["Si", 0.5, 0.1667, 0.5067], ["Si", 0.6667, 0.5, 0.5067], ["Si", 0.8333, 0.8333, 0.5067], ["Si", 0.6667, 1.0, 0.5067], ["Si", 0.8333, 0.3333, 0.5067], ["Si", 0.0, 0.6667, 0.5067], ["Si", 0.0, 0.1667, 0.5067], ["C", 0.1667, 0.6667, 0.4924], ["C", 0.3333, 0.0, 0.4924], ["C", 0.1667, 0.1667, 0.4924], ["C", 0.3333, 0.5, 0.4924], ["C", 0.5, 0.8333, 0.4924], ["C", 0.5, 0.3333, 0.4924], ["C", 0.6667, 0.6667, 0.4924], ["C", 0.8333, 0.0, 0.4924], ["C", 0.6667, 0.1667, 0.4924], ["C", 0.8333, 0.5, 0.4924], ["C", 0.0, 0.8333, 0.4924], ["C", 0.0, 0.3333, 0.4924], ["Si", 0.1667, 0.6667, 0.4496], ["Si", 0.3333, 0.0, 0.4496], ["Si", 0.1667, 0.1667, 0.4496], ["Si", 0.3333, 0.5, 0.4496], ["Si", 0.5, 0.8333, 0.4496], ["Si", 0.5, 0.3333, 0.4496], ["Si", 0.6667, 0.6667, 0.4496], ["Si", 0.8333, 0.0, 0.4496], ["Si", 0.6667, 0.1667, 0.4496], ["Si", 0.8333, 0.5, 0.4496], ["Si", 0.0, 0.8333, 0.4496], ["Si", 0.0, 0.3333, 0.4496], ["C", 1.0, 0.5, 0.4355], ["C", 0.1667, 0.8333, 0.4355], ["C", 0.0, 0.0, 0.4355], ["C", 0.1667, 0.3333, 0.4355], ["C", 0.3333, 0.6667, 0.4355], ["C", 0.3333, 0.1667, 0.4355], ["C", 0.5, 0.5, 0.4355], ["C", 0.6667, 0.8333, 0.4355], ["C", 0.5, 1.0, 0.4355], ["C", 0.6667, 0.3333, 0.4355], ["C", 0.8333, 0.6667, 0.4355], ["C", 0.8333, 0.1667, 0.4355], ["Si", 1.0, 0.5, 0.3926], ["Si", 0.1667, 0.8333, 0.3926], ["Si", 0.0, 0.0, 0.3926], ["Si", 0.1667, 0.3333, 0.3926], ["Si", 0.3333, 0.6667, 0.3926], ["Si", 0.3333, 0.1667, 0.3926], ["Si", 0.5, 0.5, 0.3926], ["Si", 0.6667, 0.8333, 0.3926], ["Si", 0.5, 1.0, 0.3926], ["Si", 0.6667, 0.3333, 0.3926], ["Si", 0.8333, 0.6667, 0.3926], ["Si", 0.8333, 0.1667, 0.3926], ["C", 0.1667, 0.6667, 0.3783], ["C", 0.3333, 0.0, 0.3783], ["C", 0.1667, 0.1667, 0.3783], ["C", 0.3333, 0.5, 0.3783], ["C", 0.5, 0.8333, 0.3783], ["C", 0.5, 0.3333, 0.3783], ["C", 0.6667, 0.6667, 0.3783], ["C", 0.8333, 0.0, 0.3783], ["C", 0.6667, 0.1667, 0.3783], ["C", 0.8333, 0.5, 0.3783], ["C", 0.0, 0.8333, 0.3783], ["C", 0.0, 0.3333, 0.3783], ["H", 0.1667, 0.6667, 0.3541], ["H", 0.3333, 0.0, 0.3541], ["H", 0.1667, 0.1667, 0.3541], ["H", 0.3333, 0.5, 0.3541], ["H", 0.5, 0.8333, 0.3541], ["H", 0.5, 0.3333, 0.3541], ["H", 0.6667, 0.6667, 0.3541], ["H", 0.8333, 0.0, 0.3541], ["H", 0.6667, 0.1667, 0.3541], ["H", 0.8333, 0.5, 0.3541], ["H", 0.0, 0.8333, 0.3541], ["H", 0.0, 0.3333, 0.3541], ["Si", 0.9982, 0.4957, 0.9987], ["Si", 0.1608, 0.8322, 0.9983], ["Si", 0.0033, 0.0038, 0.0009], ["Si", 0.1708, 0.3355, 0.0012], ["Si", 0.3323, 0.6686, 0.9984], ["Si", 0.3402, 0.1702, 0.9995], ["Si", 0.5005, 0.5, 0.0003], ["Si", 0.6677, 0.83, 0.0019], ["Si", 0.5089, 0.9997, 0.9982], ["Si", 0.6692, 0.336, 0.0004], ["Si", 0.8329, 0.6674, 0.0], ["Si", 0.8351, 0.1661, 0.9997], ["C", 0.1635, 0.6663, 0.0128], ["C", 0.3361, 0.9984, 0.0113], ["C", 0.1713, 0.1678, 0.0144], ["C", 0.3352, 0.5034, 0.0141], ["C", 0.5009, 0.8326, 0.0141], ["C", 0.503, 0.3341, 0.0146], ["C", 0.6671, 0.6643, 0.015], ["C", 0.8356, 0.0013, 0.0143], ["C", 0.6695, 0.1685, 0.0136], ["C", 0.8354, 0.5014, 0.0137], ["C", 0.9995, 0.8353, 0.0142], ["C", 0.0011, 0.3319, 0.014], ["Si", 0.1656, 0.6664, 0.0562], ["Si", 0.3339, 0.9992, 0.0559], ["Si", 0.1676, 0.1667, 0.0571], ["Si", 0.3339, 0.5012, 0.0568], ["Si", 0.4994, 0.8329, 0.0567], ["Si", 0.5005, 0.3333, 0.0571], ["Si", 0.6664, 0.6657, 0.0573], ["Si", 0.834, 0.0007, 0.0571], ["Si", 0.6669, 0.1667, 0.0567], ["Si", 0.8338, 0.5004, 0.0567], ["Si", 0.9999, 0.8335, 0.057], ["Si", 0.9999, 0.333, 0.0569], ["C", 0.1667, 0.5, 0.0712], ["C", 0.3333, 0.8333, 0.0712], ["C", 0.1667, 1.0, 0.0712], ["C", 0.3333, 0.3333, 0.0712], ["C", 0.5, 0.6667, 0.0712], ["C", 0.5, 0.1667, 0.0712], ["C", 0.6667, 0.5, 0.0712], ["C", 0.8333, 0.8333, 0.0712], ["C", 0.6667, 1.0, 0.0712], ["C", 0.8333, 0.3333, 0.0712], ["C", 0.0, 0.6667, 0.0712], ["C", 0.0, 0.1667, 0.0712], ["Si", 0.1667, 0.5, 0.1141], ["Si", 0.3333, 0.8333, 0.1141], ["Si", 0.1667, 1.0, 0.1141], ["Si", 0.3333, 0.3333, 0.1141], ["Si", 0.5, 0.6667, 0.1141], ["Si", 0.5, 0.1667, 0.1141], ["Si", 0.6667, 0.5, 0.1141], ["Si", 0.8333, 0.8333, 0.1141], ["Si", 0.6667, 1.0, 0.1141], ["Si", 0.8333, 0.3333, 0.1141], ["Si", 0.0, 0.6667, 0.1141], ["Si", 0.0, 0.1667, 0.1141], ["C", 0.1667, 0.6667, 0.1284], ["C", 0.3333, 0.0, 0.1284], ["C", 0.1667, 0.1667, 0.1284], ["C", 0.3333, 0.5, 0.1284], ["C", 0.5, 0.8333, 0.1284], ["C", 0.5, 0.3333, 0.1284], ["C", 0.6667, 0.6667, 0.1284], ["C", 0.8333, 0.0, 0.1284], ["C", 0.6667, 0.1667, 0.1284], ["C", 0.8333, 0.5, 0.1284], ["C", 0.0, 0.8333, 0.1284], ["C", 0.0, 0.3333, 0.1284], ["Si", 0.1667, 0.6667, 0.1711], ["Si", 0.3333, 0.0, 0.1711], ["Si", 0.1667, 0.1667, 0.1711], ["Si", 0.3333, 0.5, 0.1711], ["Si", 0.5, 0.8333, 0.1711], ["Si", 0.5, 0.3333, 0.1711], ["Si", 0.6667, 0.6667, 0.1711], ["Si", 0.8333, 0.0, 0.1711], ["Si", 0.6667, 0.1667, 0.1711], ["Si", 0.8333, 0.5, 0.1711], ["Si", 0.0, 0.8333, 0.1711], ["Si", 0.0, 0.3333, 0.1711], ["C", 1.0, 0.5, 0.1852], ["C", 0.1667, 0.8333, 0.1852], ["C", 0.0, 0.0, 0.1852], ["C", 0.1667, 0.3333, 0.1852], ["C", 0.3333, 0.6667, 0.1852], ["C", 0.3333, 0.1667, 0.1852], ["C", 0.5, 0.5, 0.1852], ["C", 0.6667, 0.8333, 0.1852], ["C", 0.5, 1.0, 0.1852], ["C", 0.6667, 0.3333, 0.1852], ["C", 0.8333, 0.6667, 0.1852], ["C", 0.8333, 0.1667, 0.1852], ["Si", 1.0, 0.5, 0.2281], ["Si", 0.1667, 0.8333, 0.2281], ["Si", 0.0, 0.0, 0.2281], ["Si", 0.1667, 0.3333, 0.2281], ["Si", 0.3333, 0.6667, 0.2281], ["Si", 0.3333, 0.1667, 0.2281], ["Si", 0.5, 0.5, 0.2281], ["Si", 0.6667, 0.8333, 0.2281], ["Si", 0.5, 1.0, 0.2281], ["Si", 0.6667, 0.3333, 0.2281], ["Si", 0.8333, 0.6667, 0.2281], ["Si", 0.8333, 0.1667, 0.2281], ["C", 0.1667, 0.6667, 0.2424], ["C", 0.3333, 0.0, 0.2424], ["C", 0.1667, 0.1667, 0.2424], ["C", 0.3333, 0.5, 0.2424], ["C", 0.5, 0.8333, 0.2424], ["C", 0.5, 0.3333, 0.2424], ["C", 0.6667, 0.6667, 0.2424], ["C", 0.8333, 0.0, 0.2424], ["C", 0.6667, 0.1667, 0.2424], ["C", 0.8333, 0.5, 0.2424], ["C", 0.0, 0.8333, 0.2424], ["C", 0.0, 0.3333, 0.2424], ["H", 0.1667, 0.6667, 0.2667], ["H", 0.3333, 0.0, 0.2667], ["H", 0.1667, 0.1667, 0.2667], ["H", 0.3333, 0.5, 0.2667], ["H", 0.5, 0.8333, 0.2667], ["H", 0.5, 0.3333, 0.2667], ["H", 0.6667, 0.6667, 0.2667], ["H", 0.8333, 0.0, 0.2667], ["H", 0.6667, 0.1667, 0.2667], ["H", 0.8333, 0.5, 0.2667], ["H", 0.0, 0.8333, 0.2667], ["H", 0.0, 0.3333, 0.2667], ["O", 0.7469, 0.5616, 0.8473], ["O", 0.1793, 0.0975, 0.8384], ["Hf", 0.1655, 0.6746, 0.8092], ["Hf", 0.0673, 0.688, 0.746], ["O", 0.8276, 0.0294, 0.7105], ["Hf", 0.6566, 0.2384, 0.7508], ["O", 0.1759, 0.3324, 0.9643], ["Hf", 0.6199, 0.4086, 0.8172], ["O", 0.6014, 0.9968, 0.8472], ["O", 0.4141, 0.0063, 0.8835], ["O", 0.6444, 0.4652, 0.7155], ["Hf", 0.4626, 0.8076, 0.7535], ["O", 0.7432, 0.3069, 0.8292], ["O", 0.6646, 0.3274, 0.6555], ["O", 0.5812, 0.8349, 0.7931], ["O", 0.8266, 0.1591, 0.9614], ["O", 0.1512, 0.339, 0.6584], ["O", 0.5242, 0.0268, 0.7618], ["O", 0.3202, 0.6744, 0.9619], ["Hf", 0.9284, 0.3229, 0.8067], ["O", 0.8863, 0.1507, 0.8327], ["O", 0.9292, 0.708, 0.8968], ["O", 0.1946, 0.8834, 0.7225], ["O", 0.0998, 0.288, 0.7876], ["O", 0.2286, 0.7025, 0.8931], ["Ca", 0.9927, 0.8514, 0.6913], ["O", 0.7629, 0.1379, 0.9022], ["Hf", 0.7445, 0.938, 0.8236], ["Hf", 0.6423, 0.1872, 0.867], ["Hf", 0.4359, 0.8281, 0.8697], ["O", 0.0158, 0.0144, 0.9625], ["O", 0.5963, 0.7463, 0.8512], ["O", 0.8347, 0.6464, 0.6605], ["Ca", 0.9586, 0.0796, 0.7544], ["O", 0.1584, 0.0353, 0.7801], ["O", 0.5838, 0.7115, 0.7379], ["O", 0.8227, 0.8886, 0.9112], ["Hf", 0.6778, 0.04, 0.6868], ["Hf", 0.0335, 0.6182, 0.8751], ["O", 0.3665, 0.2669, 0.9061], ["O", 0.3105, 0.4826, 0.7083], ["O", 0.058, 0.5155, 0.7756], ["Hf", 0.8202, 0.3169, 0.9327], ["O", 0.9813, 0.5564, 0.7101], ["Hf", 0.185, 0.1862, 0.9363], ["Ca", 0.3332, 0.8633, 0.9346], ["O", 0.662, 0.8636, 0.6588], ["O", 0.0152, 0.7317, 0.7897], ["Hf", 0.1503, 0.5211, 0.6889], ["O", 0.505, 0.0125, 0.6566], ["Hf", 0.2727, 0.2487, 0.7972], ["Hf", 0.9665, 0.8332, 0.9347], ["Hf", 0.7425, 0.6994, 0.877], ["O", 0.4853, 0.9007, 0.7089], ["Hf", 0.6923, 0.606, 0.7505], ["Hf", 0.3476, 0.9869, 0.6868], ["Hf", 0.4728, 0.6254, 0.8137], ["O", 0.8811, 0.8858, 0.8487], ["Hf", 0.015, 0.1689, 0.6869], ["O", 0.2778, 0.822, 0.7741], ["Ca", 0.5084, 0.6695, 0.6874], ["O", 0.534, 0.9973, 0.961], ["O", 0.6794, 0.831, 0.9655], ["O", 0.1363, 0.0073, 0.907], ["O", 0.0434, 0.335, 0.7169], ["O", 0.5193, 0.8307, 0.9088], ["O", 0.4102, 0.4144, 0.8241], ["O", 0.6326, 0.5982, 0.7949], ["O", 0.1141, 0.2724, 0.9071], ["O", 0.9819, 0.4679, 0.9617], ["O", 0.2378, 0.6489, 0.7287], ["Ca", 0.3874, 0.3214, 0.6992], ["O", 0.6752, 0.3422, 0.9624], ["O", 0.4955, 0.2422, 0.8511], ["O", 0.6606, 0.312, 0.9052], ["O", 0.9633, 0.4473, 0.9016], ["O", 0.8381, 0.1658, 0.6566], ["O", 0.7218, 0.2405, 0.7084], ["O", 0.1389, 0.8351, 0.9607], ["O", 0.4284, 0.142, 0.7213], ["O", 0.3339, 0.355, 0.7579], ["O", 0.8103, 0.2162, 0.771], ["O", 0.6099, 0.5589, 0.9055], ["O", 0.444, 0.2091, 0.7869], ["Hf", 0.5464, 0.3897, 0.9313], ["Hf", 0.7903, 0.4612, 0.6862], ["O", 0.985, 0.4847, 0.6572], ["O", 0.9936, 0.008, 0.6572], ["O", 0.1195, 0.1098, 0.7131], ["O", 0.8382, 0.6782, 0.9628], ["O", 0.3518, 0.1877, 0.9621], ["Hf", 0.0274, 0.897, 0.8152], ["Ca", 0.1789, 0.4965, 0.9293], ["Ca", 0.9603, 0.1018, 0.8786], ["O", 0.34, 0.6104, 0.7796], ["O", 0.1286, 0.796, 0.842], ["O", 0.5019, 0.49, 0.9637], ["O", 0.3334, 0.6884, 0.8352], ["O", 0.4922, 0.4892, 0.659], ["Hf", 0.2097, 0.4458, 0.75], ["O", 0.8919, 0.7271, 0.7362], ["O", 0.7118, 0.4277, 0.7734], ["O", 0.3132, 0.6555, 0.6588], ["Hf", 0.6898, 0.959, 0.9338], ["Hf", 0.3284, 0.0278, 0.7591], ["Hf", 0.306, 0.113, 0.8744], ["O", 0.8761, 0.9252, 0.7923], ["O", 0.3361, 0.1446, 0.6602], ["O", 0.0315, 0.5039, 0.8364], ["O", 0.1768, 0.845, 0.6598]]}, "definitions": "The barrier for holes is the channel's valence edge less the insulator's, and that for electrons is the insulator's conduction edge less the channel's. By our own rule, the glass's valence edge passes over one filled level for every 20 anions, which in oxides usually puts it 0.2 to 0.7 eV under the highest, and with nitrogen can put it further. Its conduction edge passes over up to as many empty levels that are spread over fewer than ten atoms.", "run_times": ["r²SCAN and HSE06 on the channel's crystal (8 atoms): 8 s on 16 vCPUs (Intel Xeon).", "melt, quench and vibrations of the glass with PET-MAD, 6 runs (98 atoms): 2,226 to 2,984 s each on 4 vCPUs (AMD EPYC).", "r²SCAN relaxation of the glass in the DFT code, 6 runs (98 atoms): 132 to 1,008 s each on 16 vCPUs (AMD EPYC, Intel Xeon).", "levels of the glass in the DFT code, once with HSE06 and twice with dielectric-dependent PBE0, 6 runs (98 atoms): 414 to 530 s each on 16 vCPUs (AMD EPYC).", "melt and quench of the insulator on the channel with PET-MAD, 10 runs (278 atoms): 1,299 to 1,849 s each on 16 vCPUs (AMD EPYC).", "r²SCAN relaxation of the stack in the DFT code, 10 runs (374 atoms): 225 to 592 s each on 16 vCPUs (AMD EPYC, Intel Xeon)."]}